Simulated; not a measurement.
{"step": "MoO3* → MoO2* + O*", "face": "Mo(110)", "about": "Part of a network of reactions for the thermal atomic layer deposition of Mo on itself. The slab was cut from the crystal at rev-vdW-DF2's lattice (a = 3.149 Å), and is 6.7 Å thick, with its lowest 50% of atoms held. In rev-vdW-DF2's tests of this slab with Cl, CO and an adatom, a finer k-mesh than the energies' moved an energy of adsorption by up to 0.03 eV (1.5%), a wider cell (where the site was the same) by 0.02 eV (0.8%), and more held layers by 0.02 eV (0.9%), where the percentages are of those energies' mean size. ", "method": "Plane-wave PAW DFT in our DFT code. rev-vdW-DF2 made the structures and vibrations, from starts that learned potentials proposed, and r²SCAN+rVV10, optB88-vdW and RPBE are single points on those structures. optB88-vdW is close kin to rev-vdW-DF2, so their agreement shows little, and RPBE has no dispersion, so it binds large fragments too weakly. A star marks what is adsorbed. Each fragment is alone in its cell on a clean face, where a film that grows is crowded and rough. Energies are electronic, with no zero-point energy unless they say so. The slab is Mo64, with its lowest 32 atoms held, in a cell of 1.12 nm² by 22.5 Å, with a dipole correction. Its k-mesh is 2×2 shifted for structures and 3×3 for energies, which are extrapolated from a Gaussian smearing of 0.2 eV. Each energy had a search for lower electronic states. rev-vdW-DF2's also tested for a magnet, and the other methods have spin only where it found one. Wavenumbers are with the slab held still, so by the reduced mass the stretch of a bond to one of its atoms is too low, by up to about half where that atom is much the lighter. Reactants and products are each at their lowest found, and apart, from runs that aren't among those timed here. Free molecules and solids were relaxed in rev-vdW-DF2 too, in cells and meshes of their own, and each method has one cutoff for them and the slab. Atoms count as bonded within 1.22 times the sum of their covalent radii plus 0.1 Å, and hollows of different stacking aren't told apart.", "search": "The learned potential PET-MAD began 18 scans and 40 guesses with the bonds half made, and refined the lowest, which it also tried at 24 other places. Another learned potential climbed from 32 copies of the lowest tops. DFT tried 4 of the lowest paths, and a lower one may exist. Moves between sites and conformers are taken to be faster than the step. One calculator jumped between all these structures, which is the likely cause of any warning on its trajectory's energy.", "known_errors": ["Against 15 barriers of small molecules on Ru, Rh, Ir and NiAl, derived from measurements (three are those of functionals that match molecular beams, one of them RPBE), the mean absolute error was 0.41 eV (46% of the mean size) in rev-vdW-DF2, 0.50 (55%) in r²SCAN+rVV10, 0.35 (39%) in optB88-vdW and 0.16 (18%) in RPBE. On average rev-vdW-DF2 put the 7 from the gas 0.56 eV (77%) too low, the 5 splittings on the surface 0.29 eV (31%) too low and the 3 recombinations 0.28 eV (22%) too high. In rev-vdW-DF2, 29 differences between them of over 0.2 eV (0.87 on average) were 58% off, and 86% had the right sign. So rev-vdW-DF2 missed our pass mark (0.2 eV and 25%, with differences under 50% off and 85% right in sign). RPBE met it. Trends between faces are barely tested. No measured case had a halogen, a precursor or a large ligand, or was on Mo or a silicide.", "In all 26 whole reactions that were checked against tabulated enthalpies (of metal halides, carbonyls and RuO₄), all four methods put the way from the gaseous precursor to the film too far uphill, by a mean 1.6 to 1.9 eV a molecule (47% to 57% of the mean size). Their spread doesn't show this error, and how it's shared among the steps is unknown.", "A random 162 steps were searched again on PET-MAD alone, about three times as hard and from another seed. In rev-vdW-DF2 its top was over 0.1 eV lower (about 14% of a typical barrier) in 24, and that much higher in 11. Only 10 of the lower ones were converged saddles that lead to the products, and those were at most 0.5 eV lower.", "As a test of the program alone, VASP made r²SCAN+rVV10 single points on the same structures for 1099 steps of smaller fragments without spin. Its barriers differed from our DFT code's by a mean 0.004 eV (0.6% of their mean size), and by at most 0.03."], "outcome": "The top is a saddle that was converged on DFT's forces, with a negative curvature along its mode. DFT relaxations from its two sides gave the structures before and after it. Those could stop at 0.05 eV/Å, so either may be a shelf and no true minimum.", "top_above_the_reactants_eV": {"rev-vdW-DF2": 0.26, "r²SCAN+rVV10": 0.2, "optB88-vdW": 0.29, "RPBE": 0.4, "range": "0.20 eV, 70% of their mean size (0.09 eV without RPBE)"}, "top_above_the_free_molecule_eV": {"rev-vdW-DF2": -5.91, "r²SCAN+rVV10": -6.51, "optB88-vdW": -5.87, "RPBE": -4.08, "range": "2.43 eV, 43% of their mean size (0.64 eV without RPBE)", "signs": "agree"}, "reaction_energy_eV": {"rev-vdW-DF2": -0.8, "r²SCAN+rVV10": -0.9, "optB88-vdW": -0.78, "RPBE": -0.7, "range": "0.20 eV, 25% of their mean size (0.12 eV without RPBE)", "signs": "agree"}, "rates": {"about": "By transition-state theory, at kT/h over the highest in free energy of the top and the two sides, with no tunnelling, diffusion or count of equivalent paths. Where two fragments meet, a constant is per site, and is to be multiplied by both coverages. The adsorbate's atoms vibrate harmonically on a rigid slab, with imaginary modes and those under 50 cm⁻¹ raised to that, which understates the entropy of what is loosely bound.", "°C": [200, 300, 400], "forward": {"rev-vdW-DF2_zero_point_change_to_the_top_eV": -0.02, "rev-vdW-DF2_prefactor_over_the_top_at_300_°C_per_s": "3.0e+12", "log10_rate_constant_per_s": {"rev-vdW-DF2": [9.9, 10.3, 10.7], "r²SCAN+rVV10": [10.5, 10.8, 11.1], "optB88-vdW": [9.5, 10.0, 10.4], "RPBE": [8.4, 9.1, 9.6], "range": [2.1, 1.7, 1.5], "range_without_RPBE": [1.0, 0.8, 0.7]}}, "backward": {"rev-vdW-DF2_zero_point_change_to_the_top_eV": -0.02, "rev-vdW-DF2_prefactor_over_the_top_at_300_°C_per_s": "6.6e+12", "log10_rate_constant_per_s": {"rev-vdW-DF2": [1.8, 3.7, 5.1], "r²SCAN+rVV10": [1.3, 3.3, 4.8], "optB88-vdW": [1.6, 3.6, 5.0], "RPBE": [1.4, 3.4, 4.8], "range": [0.5, 0.4, 0.3], "range_without_RPBE": [0.5, 0.4, 0.3]}}, "from_the_gas": {"about": "Of an ideal gas that is trapped at every collision, and then either leaves or takes this step, on 15 sites a nm².", "collisions_per_site_and_s_at_10_Pa": [6700.0, 6100.0, 5600.0], "log10_chance_per_collision": {"rev-vdW-DF2": [0.0, 0.0, 0.0], "r²SCAN+rVV10": [0.0, 0.0, 0.0], "optB88-vdW": [0.0, 0.0, 0.0], "RPBE": [0.0, 0.0, 0.0], "range": [0.0, 0.0, 0.0], "range_without_RPBE": [0.0, 0.0, 0.0]}}}, "in_rev-vdW-DF2": {"apart": {"MoO3*": "Mo to 4 Mo; O to 1 Mo; O to 3 Mo (×2)", "MoO2*": "Mo to 4 Mo; O to 3 Mo (×2)", "O*": "O to 3 Mo"}, "along_the_path": {"before": {"eV_against_the_top_on_the_structures_mesh": -0.18, "parting_Mo1–O3_Å": 2.24, "bonded": "Mo to 4 Mo; O to 3 Mo (×3)"}, "top": {"eV_against_the_top_on_the_structures_mesh": 0.0, "parting_Mo1–O3_Å": 2.77, "bonded": "Mo to 4 Mo; O to 3 Mo (×3)"}, "after": {"eV_against_the_top_on_the_structures_mesh": -0.86, "parting_Mo1–O3_Å": 3.49, "bonded": "Mo to 4 Mo; O to 3 Mo (×3)"}}, "at_the_top": {"bonds_to_the_slab_Å": {"Mo1–Mo(s)": [2.41, 2.47, 2.67, 2.73], "O2–Mo(s)": [2.13, 2.14, 2.14], "O3–Mo(s)": [2.01, 2.1, 2.27], "O4–Mo(s)": [2.13, 2.14, 2.15]}, "own_bonds_Å": {"Mo1–O2": 2.17, "Mo1–O4": 2.17}, "bader_charge_e": -2.72, "bader_charges_e": {"Mo1": 0.6, "O2": -1.11, "O3": -1.09, "O4": -1.12}, "work_function_eV": {"clean": 4.84, "with_it": 4.51}, "d_band_centre_of_the_bonded_atoms_when_clean_eV": -0.21, "largest_move_of_a_slab_atom_Å": 0.2, "wavenumbers_cm-1": "154i 122 153 231 313 316 331 363 373 423 446 462", "structure_Å": "Mo1 0.00 0.00 1.73; O2 -0.32 2.12 1.46; O3 -2.72 -0.21 1.26; O4 0.21 -2.14 1.45; Mo(s) -1.18 -1.35 0.03; Mo(s) -1.80 1.31 0.14; Mo(s) 1.68 -1.31 0.12; Mo(s) 1.00 1.33 -0.01; Mo(s) -0.12 3.80 0.14; Mo(s) -3.82 -1.38 0.05; Mo(s) -0.06 -3.82 0.14"}}, "notes": ["No barrier was sought between the gas and its adsorbed state."], "run_times": ["a search for a fragment's poses with the learned potential PET-MAD (68 atoms): 155 s on 16 vCPUs (AMD EPYC).", "a search for a step's saddles with the learned potential PET-MAD (68 atoms): 370 s on 16 vCPUs (AMD EPYC).", "rev-vdW-DF2 search for a saddle and its ends in our DFT code, with the learned potential PET-MAD choosing the steps, 2 runs (68 atoms): 248 to 843 s each on 16 vCPUs (AMD EPYC).", "rev-vdW-DF2 relaxation of a slab in our DFT code (64 atoms): 29 s on 16 vCPUs (AMD EPYC).", "rev-vdW-DF2 single point on a slab in our DFT code, with a search for lower electronic states, 3 runs (64 to 68 atoms): 19 to 306 s each on 16 vCPUs (AMD EPYC).", "r²SCAN+rVV10 single point on a slab in our DFT code, with a search for lower electronic states, 2 runs (64 to 68 atoms): 123 to 148 s each on 16 vCPUs (AMD EPYC).", "optB88-vdW single point on a slab in our DFT code, with a search for lower electronic states, 2 runs (64 to 68 atoms): 37 to 41 s each on 16 vCPUs (AMD EPYC).", "RPBE single point on a slab in our DFT code, with a search for lower electronic states, 2 runs (64 to 68 atoms): 27 to 32 s each on 16 vCPUs (AMD EPYC).", "searches for saddles and their ends with a learned potential, and not DFT (68 atoms): 13 s on one shared H100.", "rev-vdW-DF2 force constants of an adsorbate by finite differences in our DFT code (68 atoms): 254 s on 16 vCPUs (AMD EPYC)."]}